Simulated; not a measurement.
{"material": "PdGe on Cd₂SeTe(001)", "family": "semiconductors under one contact", "design": {"semiconductor": "Cd2SeTe", "face": "(001)", "contact": "PdGe"}, "name": "PdGe on Cd₂SeTe(001)", "semiconductor": "Cd2SeTe", "semiconductor_face": "(001)", "contact": "PdGe", "contact_structure": "MnP type", "contact_space_group": "Pnma", "spin": "none, so any magnetic order is left out", "terminating_element": null, "segregated_element": null, "method": "Periodic cells of alternating semiconductor and contact, each with two interfaces and its own orientation of the contact, which takes the strain. The learned potential PET-MAD chose each cell's endings and arrangement. Our DFT code then relaxed all but the semiconductor's middle in r²SCAN (PAW, 480 eV). A barrier joins r²SCAN's Fermi level to the bulk's HSE06 band edges through the electrostatic potential in that middle, with spin–orbit coupling in the valence edge. It and the interface energy are means of the cell's two interfaces. The interface energy is against the bulk semiconductor and the strained contact, whose strain energy is the learned potential's, at the chemical potentials given, which are in the middle of any range that is left free, and against the pure element for any added atoms. That with no reservoir has each cell at the potentials that favour it least, of those that the two crystals allow with the difference between the two mixed elements held as given. A relaxation has settled once its forces are under 0.12 eV/Å and the next step promises under 0.03 eV, or once they are under 0.35 eV/Å and two steps have gained under 0.03 eV.", "check_against_measurements": {"summary": "The calculated electron barriers were compared with 84 published values, for cleanly laid metals and a few silicides on 16 semiconductors, and their difference between two semiconductors under one contact was 0.42 eV off (root mean square), or 0.38 eV without two partly finished cases. Diamond, SiC, GaN and ZnO were then set aside, as their barriers had been 0.6 to 1.2 eV off in separate checks of changing the contact, and on the other eleven it was 0.30 eV off, against 0.58 eV for predicting none, with barriers that were 0.16 eV too low on average, and nearly 0.4 eV on ZnS, ZnTe and CdTe. The difference between two contacts on one III–V crystal was worse than predicting none, and so was that between two nitrides or other such compounds on Si or Ge. On Ge, counting a later comparison, six of the seven contacts that were calculated under 0.35 eV measure 0.49 to 0.60. The ordered alloys, InAs, GaSb, AlSb, AlP, BP, BAs, BeTe, CdSe, the polar faces of CdS, compound contacts on any of these but Si and Ge, hole barriers, interface energies and the effect of changing the face are unchecked.", "properties": {"electron barrier": {"bar": "missed, with an error in a change of 0.42 eV, against a bar of 0.40 and 1.50 for predicting no change, once two partly finished cases are counted", "least_change_taken_as_resolved": "0.45 eV"}}, "failed": {"a barrier's change between two contacts on one III–V crystal": "an error in a change of 0.22 eV, against a bar of 0.40 and 0.17 for predicting no change", "a barrier's change between two nitrides or other such compounds on Si or Ge": "an error in a change of 0.36 eV, against a bar of 0.40 and 0.26 for predicting no change"}}, "notes": ["every interface is clean and at 0 K; the search lets the outer 3 to 4 Å of each crystal mix, which for a reactive metal can take up most or all of the contact, as that may be only 11 Å thick", "the search is short and can miss the lowest arrangement, and the barriers have no image lowering or band bending", "the k-mesh is shifted to leave out the zone's centre, so states at a band's very edge aren't sampled; a negative barrier means that the Fermi level lies in the band, and its size is rough", "VASP supplied the band edges' small steps from the k-mesh to the true extrema, and the spin–orbit shift", "the two mixed elements' chemical potentials differ as the energies of formation of CdSe and CdTe do, or as nearly as the contact allows", "Cd₂SeTe is an ordered crystal, which stands for the alloy with equal parts", "a parent compound's calculated gap is 0.2 to 0.4 eV too narrow, so this crystal's is probably narrower than the real alloy's"], "caution": "Some of these results are doubtful; see the notes after them.", "electron_barrier_eV": 0.07, "hole_barrier_eV": 1.03, "hse06_band_gap_eV": 1.1, "interface_energy_J_per_m2": 0.6, "interface_energy_with_no_reservoir_J_per_m2": 1.09, "values_are": "means over the cells", "cells_without_a_result": 0, "barrier_standard_error_eV": 0.1, "barrier_standard_error_is": "from the 0.14 eV by which such a contact's cells usually scatter", "chemical_potentials_against_the_elements_eV": {"Cd": -0.55, "Se": -0.95, "Te": -0.55, "Pd": -0.42, "Ge": -0.42}, "cells": [{"contact_face": "(110)", "contact_strains_percent": [1.3, -6.2], "area_angstrom2": 40.5, "formula": "Cd16Ge14Pd18Se8Te10", "electron_barrier_eV": 0.06, "hole_barrier_eV": 1.03, "interface_energy_J_per_m2": 0.5, "k_mesh": [4, 4, 1], "largest_force_eV_per_angstrom": 0.061, "relaxation_settled": true, "thickest_mixed_layer_angstrom": 0.0, "contact_atoms": 32, "contact_atoms_over_3.6_angstrom_from_the_semiconductors": 24, "structure_from_the_learned_potential": {"lattice_angstrom": [[4.5, 4.501, 0.0], [-4.5, 4.501, 0.0], [-1.72, -2.829, 40.087]], "species": ["Pd", "Pd", "Ge", "Ge", "Pd", "Pd", "Ge", "Pd", "Pd", "Te", "Te", "Cd", "Cd", "Se", "Se", "Cd", "Cd", "Te", "Te", "Cd", "Cd", "Se", "Se", "Cd", "Cd", "Te", "Te", "Cd", "Cd", "Se", "Se", "Cd", "Cd", "Te", "Te", "Cd", "Cd", "Se", "Se", "Cd", "Cd", "Te", "Te", "Pd", "Pd", "Ge", "Pd", "Pd", "Ge", "Ge", "Pd", "Pd", "Ge", "Ge", "Pd", "Pd", "Ge", "Ge", "Pd", "Pd", "Ge", "Ge", "Pd", "Pd", "Ge", "Ge"], "cartesian_positions_angstrom": [[-3.396, 3.588, -15.338], [1.146, 3.652, -15.253], [2.258, 5.922, -14.7], [3.397, 3.493, -14.225], [0.05, 1.232, -13.761], [-0.056, 5.766, -13.78], [-2.216, 4.574, -13.266], [-2.261, 2.324, -12.393], [2.239, 2.358, -12.407], [-0.008, 2.306, -11.022], [-0.003, 6.82, -10.962], [-0.0, 4.577, -9.278], [-0.004, 0.1, -9.268], [2.245, 4.501, -7.812], [-2.251, 4.501, -7.814], [-2.25, 6.751, -6.324], [2.25, 6.751, -6.324], [0.0, 6.751, -4.631], [0.0, 2.25, -4.631], [0.0, 0.0, -2.94], [0.0, 4.501, -2.94], [2.25, 4.501, -1.47], [-2.25, 4.501, -1.47], [-2.25, 6.751, 0.0], [2.25, 6.751, 0.0], [0.0, 6.751, 1.693], [0.0, 2.25, 1.693], [0.0, 0.0, 3.384], [0.0, 4.501, 3.384], [2.25, 4.501, 4.854], [-2.25, 4.501, 4.854], [-2.25, 6.751, 6.324], [2.25, 6.751, 6.324], [-0.001, 6.748, 8.025], [-0.001, 2.247, 8.028], [-0.007, 8.996, 9.705], [-0.009, 4.5, 9.704], [-2.258, 4.501, 11.197], [2.243, 4.495, 11.194], [-2.163, 2.25, 12.648], [-2.188, 6.755, 12.663], [0.057, 6.72, 14.346], [0.041, 2.213, 14.406], [-4.443, 4.459, 15.779], [0.088, 4.459, 15.786], [-2.189, 4.493, 16.658], [-0.988, 6.656, 17.173], [-1.018, 2.264, 17.154], [1.242, 5.604, 17.606], [3.676, 4.471, 18.09], [1.402, 3.36, 18.646], [-3.162, 3.306, 18.736], [-1.99, 5.677, 19.206], [-0.851, 3.132, 19.578], [0.285, 5.46, 20.191], [0.276, 0.98, 20.219], [2.454, 4.315, 20.733], [0.435, 7.702, 21.206], [-1.856, 6.547, 21.751], [-1.881, 2.075, 21.722], [-0.728, 4.365, 22.273], [0.386, 1.883, 22.746], [1.555, 4.202, 23.257], [-2.97, 4.21, 23.286], [-0.798, 7.572, 23.9], [1.749, 6.437, 24.27]]}, "structure_relaxed_in_r2scan": {"lattice_angstrom": [[4.5, 4.501, 0.0], [-4.5, 4.501, 0.0], [-1.747, -2.833, 40.027]], "species": ["Pd", "Pd", "Ge", "Ge", "Pd", "Pd", "Ge", "Pd", "Pd", "Te", "Te", "Cd", "Cd", "Se", "Se", "Cd", "Cd", "Te", "Te", "Cd", "Cd", "Se", "Se", "Cd", "Cd", "Te", "Te", "Cd", "Cd", "Se", "Se", "Cd", "Cd", "Te", "Te", "Cd", "Cd", "Se", "Se", "Cd", "Cd", "Te", "Te", "Pd", "Pd", "Ge", "Pd", "Pd", "Ge", "Ge", "Pd", "Pd", "Ge", "Ge", "Pd", "Pd", "Ge", "Ge", "Pd", "Pd", "Ge", "Ge", "Pd", "Pd", "Ge", "Ge"], "cartesian_positions_angstrom": [[-3.388, 3.643, -15.285], [1.135, 3.672, -15.238], [2.259, 5.949, -14.687], [3.375, 3.517, -14.236], [0.05, 1.266, -13.739], [-0.031, 5.795, -13.738], [-2.193, 4.594, -13.224], [-2.262, 2.334, -12.375], [2.25, 2.374, -12.386], [0.0, 2.279, -11.042], [-0.004, 6.787, -10.945], [-0.008, 4.548, -9.269], [-0.015, 0.079, -9.268], [2.238, 4.497, -7.795], [-2.259, 4.496, -7.795], [-2.25, 6.751, -6.324], [2.25, 6.751, -6.324], [0.0, 6.751, -4.631], [0.0, 2.25, -4.631], [0.0, 0.0, -2.94], [0.0, 4.501, -2.94], [2.25, 4.501, -1.47], [-2.25, 4.501, -1.47], [-2.25, 6.751, 0.0], [2.25, 6.751, 0.0], [0.0, 6.751, 1.693], [0.0, 2.25, 1.693], [0.0, 0.0, 3.384], [0.0, 4.501, 3.384], [2.25, 4.501, 4.854], [-2.25, 4.501, 4.854], [-2.25, 6.751, 6.324], [2.25, 6.751, 6.324], [-0.002, 6.739, 8.021], [-0.003, 2.239, 8.027], [-0.02, 8.984, 9.722], [-0.025, 4.493, 9.724], [-2.274, 4.483, 11.195], [2.228, 4.477, 11.191], [-2.188, 2.226, 12.665], [-2.219, 6.738, 12.67], [0.02, 6.71, 14.346], [0.01, 2.21, 14.443], [-4.433, 4.447, 15.78], [0.104, 4.461, 15.786], [-2.174, 4.513, 16.632], [-0.971, 6.675, 17.146], [-1.002, 2.255, 17.141], [1.25, 5.574, 17.642], [3.686, 4.465, 18.094], [1.408, 3.333, 18.647], [-3.12, 3.31, 18.694], [-1.977, 5.668, 19.179], [-0.83, 3.137, 19.601], [0.308, 5.479, 20.169], [0.303, 0.976, 20.229], [2.474, 4.34, 20.716], [0.46, 7.701, 21.178], [-1.849, 6.558, 21.708], [-1.876, 2.084, 21.735], [-0.735, 4.392, 22.261], [0.405, 1.907, 22.726], [1.54, 4.235, 23.213], [-2.959, 4.24, 23.27], [-0.8, 7.602, 23.838], [1.724, 6.455, 24.26]]}}, {"contact_face": "(001)", "contact_strains_percent": [5.7, -6.7], "area_angstrom2": 81.0, "formula": "Cd34Ge32Pd40Se16Te20", "electron_barrier_eV": 0.08, "hole_barrier_eV": 1.02, "interface_energy_J_per_m2": 0.69, "rough_electron_barriers_at_the_semiconductors_upper_and_lower_faces_from_the_field_in_its_middle_eV": [0.25, -0.09], "k_mesh": [4, 2, 1], "largest_force_eV_per_angstrom": 0.069, "relaxation_settled": true, "thickest_mixed_layer_angstrom": 0.0, "contact_atoms": 72, "contact_atoms_over_3.6_angstrom_from_the_semiconductors": 53, "structure_from_the_learned_potential": {"lattice_angstrom": [[4.5, 4.501, 0.0], [-9.0, 9.002, 0.0], [-4.71, 2.129, 42.346]], "species": ["Pd", "Pd", "Pd", "Pd", "Ge", "Ge", "Ge", "Ge", "Ge", "Ge", "Ge", "Ge", "Pd", "Pd", "Pd", "Pd", "Pd", "Pd", "Pd", "Pd", "Cd", "Cd", "Te", "Te", "Te", "Te", "Cd", "Cd", "Cd", "Cd", "Se", "Se", "Se", "Se", "Cd", "Cd", "Cd", "Cd", "Te", "Te", "Te", "Te", "Cd", "Cd", "Cd", "Cd", "Se", "Se", "Se", "Se", "Cd", "Cd", "Cd", "Cd", "Te", "Te", "Te", "Te", "Cd", "Cd", "Cd", "Cd", "Se", "Se", "Se", "Se", "Cd", "Cd", "Cd", "Cd", "Te", "Te", "Te", "Te", "Cd", "Cd", "Cd", "Cd", "Se", "Se", "Se", "Se", "Cd", "Cd", "Cd", "Cd", "Te", "Te", "Te", "Te", "Pd", "Pd", "Pd", "Pd", "Pd", "Pd", "Pd", "Pd", "Ge", "Ge", "Ge", "Ge", "Ge", "Ge", "Ge", "Ge", "Pd", "Pd", "Pd", "Pd", "Pd", "Pd", "Pd", "Pd", "Ge", "Ge", "Ge", "Ge", "Ge", "Ge", "Ge", "Ge", "Pd", "Pd", "Pd", "Pd", "Pd", "Pd", "Pd", "Pd", "Ge", "Ge", "Ge", "Ge", "Ge", "Ge", "Ge", "Ge", "Pd", "Pd", "Pd", "Pd"], "cartesian_positions_angstrom": [[-2.36, 10.908, -16.347], [-8.024, 9.931, -16.298], [-1.2, 7.458, -16.27], [-0.121, 4.23, -16.166], [-5.501, 8.354, -15.558], [-4.382, 4.918, -15.458], [2.323, 2.846, -15.434], [1.261, 6.136, -15.295], [3.863, 4.986, -14.452], [-4.024, 10.437, -14.502], [-2.842, 7.099, -14.431], [-1.744, 3.842, -14.322], [-7.454, 8.149, -14.114], [-1.848, 9.288, -13.989], [0.5, 2.616, -13.79], [-0.664, 6.001, -13.779], [-5.564, 11.923, -13.224], [-3.503, 5.138, -13.153], [-4.605, 8.381, -13.223], [2.307, 6.28, -13.004], [-6.907, 9.827, -12.112], [-6.562, 6.661, -11.964], [0.141, 6.809, -11.317], [-0.211, 2.237, -11.073], [-3.948, 6.772, -10.884], [-4.594, 11.25, -10.704], [-0.032, 4.64, -9.492], [0.071, 8.903, -9.345], [-0.14, 0.108, -9.176], [-4.487, 8.916, -9.078], [-2.149, 9.0, -7.807], [-6.814, 8.996, -7.795], [2.104, 4.514, -7.807], [-2.199, 4.496, -7.848], [-2.25, 6.751, -6.324], [-2.25, 11.252, -6.324], [-6.75, 11.252, -6.324], [2.25, 6.751, -6.324], [0.0, 6.751, -4.631], [-4.5, 6.751, -4.631], [-4.5, 11.252, -4.631], [0.0, 2.25, -4.631], [0.0, 9.002, -2.94], [-4.5, 9.002, -2.94], [0.0, 0.0, -2.94], [0.0, 4.501, -2.94], [-2.25, 9.002, -1.47], [-6.75, 9.002, -1.47], [2.25, 4.501, -1.47], [-2.25, 4.501, -1.47], [-2.25, 6.751, 0.0], [-2.25, 11.252, 0.0], [-6.75, 11.252, 0.0], [2.25, 6.751, 0.0], [0.0, 6.751, 1.693], [-4.5, 6.751, 1.693], [-4.5, 11.252, 1.693], [0.0, 2.25, 1.693], [0.0, 9.002, 3.384], [-4.5, 9.002, 3.384], [0.0, 0.0, 3.384], [0.0, 4.501, 3.384], [-2.25, 9.002, 4.854], [-6.75, 9.002, 4.854], [2.25, 4.501, 4.854], [-2.25, 4.501, 4.854], [-2.25, 6.751, 6.324], [-2.25, 11.252, 6.324], [-6.75, 11.252, 6.324], [2.25, 6.751, 6.324], [0.0, 6.687, 8.026], [-4.498, 6.692, 8.006], [-4.506, 11.349, 8.026], [0.004, 2.269, 8.017], [-4.592, 9.017, 9.56], [-4.355, 4.436, 9.701], [4.443, 4.592, 9.786], [0.055, 4.467, 9.778], [-2.273, 8.932, 10.94], [-6.743, 9.019, 11.167], [-2.187, 4.282, 11.28], [2.247, 4.558, 11.322], [-2.211, 6.709, 12.344], [-2.451, 11.077, 12.48], [-6.686, 11.155, 12.726], [2.214, 6.625, 13.12], [-4.542, 6.458, 13.87], [-4.404, 12.217, 14.102], [0.243, 3.149, 14.473], [-0.436, 6.961, 14.582], [1.494, 5.482, 15.841], [-6.43, 11.231, 15.88], [-4.182, 4.658, 15.881], [-5.302, 7.723, 16.048], [-1.365, 5.237, 16.561], [-0.292, 1.802, 16.679], [-2.579, 8.788, 16.67], [-3.697, 11.938, 16.652], [-2.54, 3.112, 17.11], [-4.856, 9.821, 17.17], [-3.466, 6.554, 17.203], [3.09, 4.212, 17.247], [-0.615, 8.847, 18.15], [1.6, 2.017, 18.193], [0.474, 5.44, 18.181], [-6.332, 7.72, 18.258], [-0.923, 3.546, 18.986], [-8.745, 9.089, 19.028], [-3.215, 10.316, 19.013], [-1.902, 6.871, 19.044], [1.969, 3.942, 19.714], [0.87, 7.351, 19.701], [-4.725, 6.234, 19.696], [-5.928, 9.604, 19.786], [-1.309, 1.557, 20.434], [-2.42, 4.93, 20.484], [-3.529, 8.315, 20.443], [-4.705, 11.671, 20.508], [-7.719, 9.26, 21.464], [0.158, 3.669, 21.409], [-0.898, 7.057, 21.438], [-2.049, 10.407, 21.355], [-6.449, 11.28, 22.202], [1.451, 5.67, 22.158], [-4.188, 4.607, 22.177], [-5.273, 7.888, 22.175], [-0.264, 1.756, 22.928], [-1.371, 5.15, 22.934], [-2.49, 8.526, 22.904], [-3.59, 11.777, 22.916], [3.009, 4.214, 23.662], [-2.626, 3.112, 23.655], [-3.736, 6.506, 23.708], [-4.892, 9.81, 23.691], [1.524, 2.044, 24.626], [0.39, 5.54, 24.645], [-0.747, 8.95, 24.623], [-6.358, 7.659, 24.62], [-8.677, 8.953, 25.357], [-0.868, 3.473, 25.377], [-1.985, 6.888, 25.403], [-3.058, 10.078, 25.4]]}, "structure_relaxed_in_r2scan": {"lattice_angstrom": [[4.5, 4.501, 0.0], [-9.0, 9.002, 0.0], [-4.692, 2.118, 42.322]], "species": ["Pd", "Pd", "Pd", "Pd", "Ge", "Ge", "Ge", "Ge", "Ge", "Ge", "Ge", "Ge", "Pd", "Pd", "Pd", "Pd", "Pd", "Pd", "Pd", "Pd", "Cd", "Cd", "Te", "Te", "Te", "Te", "Cd", "Cd", "Cd", "Cd", "Se", "Se", "Se", "Se", "Cd", "Cd", "Cd", "Cd", "Te", "Te", "Te", "Te", "Cd", "Cd", "Cd", "Cd", "Se", "Se", "Se", "Se", "Cd", "Cd", "Cd", "Cd", "Te", "Te", "Te", "Te", "Cd", "Cd", "Cd", "Cd", "Se", "Se", "Se", "Se", "Cd", "Cd", "Cd", "Cd", "Te", "Te", "Te", "Te", "Cd", "Cd", "Cd", "Cd", "Se", "Se", "Se", "Se", "Cd", "Cd", "Cd", "Cd", "Te", "Te", "Te", "Te", "Pd", "Pd", "Pd", "Pd", "Pd", "Pd", "Pd", "Pd", "Ge", "Ge", "Ge", "Ge", "Ge", "Ge", "Ge", "Ge", "Pd", "Pd", "Pd", "Pd", "Pd", "Pd", "Pd", "Pd", "Ge", "Ge", "Ge", "Ge", "Ge", "Ge", "Ge", "Ge", "Pd", "Pd", "Pd", "Pd", "Pd", "Pd", "Pd", "Pd", "Ge", "Ge", "Ge", "Ge", "Ge", "Ge", "Ge", "Ge", "Pd", "Pd", "Pd", "Pd"], "cartesian_positions_angstrom": [[-2.363, 10.938, -16.318], [-8.023, 9.916, -16.27], [-1.155, 7.461, -16.241], [-0.078, 4.192, -16.17], [-5.51, 8.372, -15.506], [-4.438, 4.974, -15.415], [2.269, 2.848, -15.379], [1.296, 6.128, -15.357], [3.823, 4.979, -14.47], [-4.063, 10.448, -14.495], [-2.815, 7.045, -14.43], [-1.799, 3.839, -14.404], [-7.479, 8.138, -14.09], [-1.918, 9.261, -13.988], [0.424, 2.614, -13.757], [-0.595, 5.913, -13.8], [-5.609, 11.945, -13.17], [-3.497, 5.104, -13.109], [-4.587, 8.375, -13.172], [2.249, 6.34, -12.981], [-6.89, 9.806, -12.098], [-6.551, 6.662, -11.987], [0.086, 6.808, -11.342], [-0.229, 2.242, -11.075], [-3.951, 6.758, -10.844], [-4.576, 11.253, -10.681], [-0.025, 4.638, -9.499], [0.05, 8.893, -9.342], [-0.135, 0.119, -9.17], [-4.499, 8.921, -9.077], [-2.159, 8.995, -7.791], [-6.819, 8.999, -7.776], [2.105, 4.518, -7.802], [-2.202, 4.492, -7.845], [-2.25, 6.751, -6.324], [-2.25, 11.252, -6.324], [-6.75, 11.252, -6.324], [2.25, 6.751, -6.324], [0.0, 6.751, -4.631], [-4.5, 6.751, -4.631], [-4.5, 11.252, -4.631], [0.0, 2.25, -4.631], [0.0, 9.002, -2.94], [-4.5, 9.002, -2.94], [0.0, 0.0, -2.94], [0.0, 4.501, -2.94], [-2.25, 9.002, -1.47], [-6.75, 9.002, -1.47], [2.25, 4.501, -1.47], [-2.25, 4.501, -1.47], [-2.25, 6.751, 0.0], [-2.25, 11.252, 0.0], [-6.75, 11.252, 0.0], [2.25, 6.751, 0.0], [0.0, 6.751, 1.693], [-4.5, 6.751, 1.693], [-4.5, 11.252, 1.693], [0.0, 2.25, 1.693], [0.0, 9.002, 3.384], [-4.5, 9.002, 3.384], [0.0, 0.0, 3.384], [0.0, 4.501, 3.384], [-2.25, 9.002, 4.854], [-6.75, 9.002, 4.854], [2.25, 4.501, 4.854], [-2.25, 4.501, 4.854], [-2.25, 6.751, 6.324], [-2.25, 11.252, 6.324], [-6.75, 11.252, 6.324], [2.25, 6.751, 6.324], [-0.0, 6.679, 8.02], [-4.499, 6.691, 7.999], [-4.507, 11.346, 8.021], [0.006, 2.266, 8.012], [-4.591, 9.013, 9.572], [-4.361, 4.435, 9.702], [4.444, 4.588, 9.797], [0.061, 4.458, 9.796], [-2.271, 8.916, 10.935], [-6.736, 9.003, 11.157], [-2.195, 4.254, 11.271], [2.249, 4.548, 11.33], [-2.191, 6.677, 12.326], [-2.436, 11.043, 12.495], [-6.642, 11.134, 12.72], [2.2, 6.622, 13.152], [-4.524, 6.467, 13.866], [-4.378, 12.236, 14.097], [0.28, 3.14, 14.46], [-0.481, 6.936, 14.608], [1.487, 5.482, 15.816], [-6.426, 11.235, 15.836], [-4.173, 4.642, 15.859], [-5.301, 7.725, 16.037], [-1.338, 5.179, 16.596], [-0.297, 1.808, 16.654], [-2.562, 8.733, 16.645], [-3.711, 11.864, 16.644], [-2.55, 3.092, 17.137], [-4.838, 9.782, 17.218], [-3.458, 6.512, 17.189], [3.115, 4.211, 17.244], [-0.627, 8.869, 18.154], [1.617, 2.049, 18.172], [0.479, 5.427, 18.202], [-6.36, 7.722, 18.248], [-0.873, 3.487, 18.996], [-8.696, 9.12, 19.012], [-3.122, 10.251, 19.006], [-1.91, 6.902, 19.028], [2.001, 3.963, 19.73], [0.867, 7.36, 19.69], [-4.747, 6.235, 19.715], [-5.869, 9.594, 19.777], [-1.289, 1.547, 20.464], [-2.408, 4.929, 20.452], [-3.539, 8.298, 20.464], [-4.667, 11.673, 20.488], [-7.683, 9.292, 21.435], [0.184, 3.673, 21.413], [-0.897, 7.043, 21.421], [-2.042, 10.408, 21.397], [-6.46, 11.317, 22.168], [1.439, 5.709, 22.142], [-4.18, 4.576, 22.143], [-5.305, 7.93, 22.176], [-0.259, 1.774, 22.954], [-1.377, 5.153, 22.927], [-2.502, 8.493, 22.915], [-3.626, 11.863, 22.91], [3.036, 4.219, 23.661], [-2.619, 3.122, 23.658], [-3.743, 6.47, 23.678], [-4.862, 9.847, 23.674], [1.547, 2.057, 24.632], [0.4, 5.525, 24.618], [-0.759, 8.908, 24.605], [-6.336, 7.674, 24.602], [-8.647, 8.97, 25.365], [-0.889, 3.501, 25.402], [-1.937, 6.791, 25.346], [-3.073, 10.155, 25.385]]}}], "notes_on_the_results": {"notes": ["in cell 1 the two interfaces together are rich in the semiconductor's anions, as the search could choose among a face's endings and add atoms; a real contact with fewer to draw on could have another barrier", "at electron barriers under 0.14 eV the Fermi level is inside r²SCAN's own conduction band, whose electrons may hold the barrier up", "the search could add or remove atoms at the chemical potentials given, as if from a reservoir, and the interface energy includes what that gained; had the two crystals been their only source, with pure elements left over or the alloy's proportions shifted, the same cells would give 1.09 J/m², or less if those elements reacted in turn", "along (001) this ordered alloy is a stack of pure planes, and the search tried only three of each face's four endings, so which parent compound's layer meets the contact, and a surplus of up to a plane, may come from that limit or from only a slight preference"]}, "run_times": ["structure search with the learned potential PET-MAD, 2 runs (66 to 142 atoms): 392 to 770 s each on 16 vCPUs (AMD EPYC).", "r²SCAN relaxation in our DFT code, 2 runs (66 to 142 atoms): 110 to 263 s each on 16 vCPUs (Intel Xeon).", "r²SCAN single point in our DFT code (66 atoms): 314 s on 16 vCPUs (Intel Xeon).", "r²SCAN single point in our DFT code (142 atoms): 375 s on 16 vCPUs (Intel Xeon)."]}